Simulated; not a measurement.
{"material": "amorphous SiO₂/largely crystalline HfO₂ with an oxide layer of 75% Nb and 25% Li", "family": "dipole layers between amorphous silica and largely crystalline hafnia", "design": {"dopant": "Li", "codopant": "Nb", "share": 75}, "added_cations_1e14_per_cm2": {"Li": 1.81, "Nb": 5.44}, "method": "Learned potentials made this structure. NEP89 quenched the two films, and PET-MAD relaxed them, and then, with every mass set to 25 u, melted the middle of the stack at 5000 K, held it at 3200 K for 4.5 ps, cooled it to 1400 K in 9 ps and then to 100 K, and relaxed it. r²SCAN at 500 eV (PAW, Γ point, dipole correction) then relaxed it for up to 12 steps, towards 0.12 eV/Å. Atoms tagged 0 stayed where the potentials put them, and those tagged 2 moved as one body. The undoped stacks' and crystalline oxides' values were calculated beforehand in the DFT code, with the same PAW files. A threshold shift is the vacuum step of a blank, which is the same stack with a layer of HfO₂, less this stack's.", "check_against_measurements": "This method missed its check: for six elements, differences between mean shifts were 0.32 V off, where 0.25 was allowed and predicting no change gives 0.44. That supports a large change's direction, and not its size. The other quantities are unchecked. No measured shift was compared for Li. No measured shift was compared for Nb.", "limits": "There is no silicon channel, gate metal or fixed charge, and the layer was put at the interface by hand. The potentials have no explicit long-range electrostatics. PET-MAD's energies favour large dipoles more than r²SCAN's do, so it probably exaggerates differences between layers. The slab's free faces can set its gap. The melt's height is fixed by an assumed volume for each oxide, which the added thickness mostly repeats.", "note": "This is one small glass. Its step scatters from glass to glass by 0.6 to 1.2 V, depending on the layer, so only the mean of many is a prediction. A state's shares are as the DFT code divides it among the atoms, and another division would give other shares.", "zero_of_the_shifts": "The blank only adds HfO₂ to HfO₂, which should shift nothing, yet its vacuum step lies 0.26 ± 0.05 V from that of the stack with no layer, for an unknown cause. So the zero of these shifts is unsure by about that much, and those from the blank were mostly more negative than the measured ones.", "threshold_shift_of_all_cells_V": {"mean": -0.38, "standard_error": 0.066, "cells": 128, "mean_from_the_stack_with_no_layer": -0.116}, "r2SCAN": {"vacuum_step_hafnia_less_silica_eV": -0.978, "slab_gap_eV": 2.808, "highest_filled_state_shares": {"O": 0.94, "Si": 0.0, "Hf": 0.05, "Nb": 0.0, "Li": 0.0}, "lowest_empty_state_shares": {"O": 0.33, "Si": 0.0, "Hf": 0.05, "Nb": 0.62, "Li": 0.0}, "threshold_shift_V": -1.025, "largest_force_left_eV_per_angstrom": 0.102, "dopants": {"Li": {"effective_coordination_number": 2.87, "oxygen_bond_angstrom": 1.983, "share_of_its_oxygens_on_Si": 0.67, "share_of_its_oxygens_on_Hf": 0.33}, "Nb": {"effective_coordination_number": 4.52, "oxygen_bond_angstrom": 1.907, "share_of_its_oxygens_on_Si": 0.28, "share_of_its_oxygens_on_Hf": 0.6}}, "Si_O_Si_bridges": 41, "oxygens_on_one_Si": 14, "O_O_bonds": 0}, "structure_from_the_learned_potentials": {"cell_angstrom": [10.5, 10.5, 30.0], "elements": "O O Si O Si Si Si O O O O Si O O O O O O O Si O Si O Si O Si Si O O Si O Si O O O O O Si O O Si O Si Si O O Si O O O O Si Si O O O Si O Si O O O O O O O O Si O Si Si O Hf O O Hf O Hf O O Hf O Hf O O O O O Hf Hf O O Hf O O O O Hf O O Hf O O O O O O O Hf Hf O O O O Hf O Hf O Hf Hf O O Hf Hf Hf O O Hf O O Hf O Hf O O O O Hf O Hf O O O O O O O O O Nb Nb Nb Li O O Li Nb O O O O O O Nb O Nb O O", "tags": "011100011011011010010101011011011011110001000101111110110001100010011101221111111222212112211211212112111122122121222221122211212222211122112121111111111111111111111111", "positions_angstrom": [[1.367, 3.552, 9.325], [0.894, 5.232, 11.358], [6.879, 4.889, 9.87], [9.602, 10.452, 19.624], [2.68, 0.043, 7.53], [1.785, 3.06, 7.829], [7.221, 2.867, 6.214], [3.193, 1.434, 12.174], [9.058, 9.72, 11.323], [1.906, 1.447, 7.762], [5.75, 10.266, 18.143], [3.869, 2.916, 12.328], [5.672, 4.278, 8.917], [3.645, 9.197, 13.681], [5.147, 7.278, 12.949], [3.459, 10.0, 8.876], [3.719, 3.434, 13.841], [0.466, 3.497, 6.904], [2.461, 7.602, 8.856], [3.034, 4.173, 15.125], [6.526, 1.433, 5.813], [8.993, 6.967, 14.048], [8.234, 2.994, 7.566], [7.533, 9.948, 10.855], [9.153, 5.465, 6.836], [3.699, 7.964, 12.588], [6.918, 2.504, 11.712], [6.089, 9.77, 7.047], [7.117, 0.947, 11.284], [5.265, 8.727, 17.874], [8.081, 5.749, 9.155], [0.099, 9.306, 11.158], [0.895, 2.557, 11.804], [5.876, 3.805, 6.427], [1.663, 1.076, 14.138], [9.418, 8.528, 14.339], [6.3, 6.0, 10.947], [1.529, 3.805, 10.921], [10.291, 7.312, 8.149], [7.688, 7.738, 7.625], [4.943, 3.433, 7.738], [9.687, 3.758, 14.229], [8.811, 6.591, 7.957], [9.366, 3.856, 6.684], [3.839, 0.305, 6.383], [3.735, 8.428, 11.031], [5.399, 0.698, 6.779], [3.102, 3.9, 11.29], [7.776, 6.881, 12.992], [2.47, 6.929, 12.805], [5.467, 3.048, 16.298], [0.959, 6.505, 12.356], [8.798, 2.482, 14.086], [5.242, 8.067, 8.837], [7.493, 2.784, 13.191], [10.395, 6.27, 13.56], [3.756, 8.474, 9.408], [8.5, 3.417, 5.295], [6.584, 8.789, 8.214], [7.508, 3.606, 10.664], [6.979, 9.941, 14.525], [1.533, 9.385, 7.234], [3.312, 3.668, 7.527], [7.314, 9.8, 9.263], [6.519, 8.098, 18.826], [0.505, 9.265, 9.627], [5.182, 1.82, 7.969], [1.6, 1.25, 12.499], [8.752, 6.164, 15.396], [6.509, 7.185, 12.033], [1.046, 8.33, 8.413], [1.054, 10.351, 11.924], [8.415, 9.5, 23.171], [4.917, 0.436, 24.698], [9.919, 2.736, 19.152], [10.232, 8.52, 20.36], [1.313, 9.488, 21.14], [5.439, 1.739, 17.8], [9.303, 5.131, 17.926], [5.19, 9.211, 21.063], [10.191, 1.515, 20.738], [10.162, 5.368, 22.89], [1.411, 4.249, 23.175], [3.165, 0.112, 22.887], [3.163, 5.36, 22.88], [1.743, 9.288, 15.939], [10.165, 0.117, 22.879], [3.363, 0.07, 20.023], [10.404, 4.963, 15.683], [6.665, 6.836, 24.272], [1.413, 0.434, 24.7], [1.662, 4.883, 14.74], [3.213, 8.634, 20.437], [1.41, 2.876, 24.649], [0.88, 8.688, 18.623], [10.435, 3.169, 16.71], [4.91, 2.878, 24.653], [1.757, 2.754, 18.027], [3.163, 2.834, 22.693], [3.7, 2.422, 18.678], [6.744, 3.326, 20.499], [8.412, 5.688, 24.705], [4.072, 5.339, 18.433], [8.183, 9.008, 20.973], [8.93, 8.02, 17.734], [1.609, 2.025, 20.282], [10.164, 8.091, 22.692], [6.664, 8.089, 22.688], [6.273, 7.45, 20.767], [10.165, 6.838, 24.277], [4.914, 5.686, 24.694], [1.896, 7.025, 20.285], [10.165, 2.841, 22.691], [8.582, 4.153, 21.05], [3.165, 6.833, 24.268], [3.164, 8.085, 22.684], [10.166, 1.584, 24.273], [6.666, 0.117, 22.881], [6.665, 1.582, 24.277], [3.59, 1.816, 20.636], [7.738, 1.267, 18.134], [8.415, 0.434, 24.699], [1.414, 9.499, 23.17], [3.164, 1.583, 24.277], [10.243, 4.788, 19.878], [4.803, 3.909, 21.036], [8.414, 8.13, 24.645], [2.987, 5.424, 20.189], [4.913, 8.127, 24.642], [8.416, 2.876, 24.647], [4.914, 4.245, 23.174], [6.665, 5.364, 22.883], [8.414, 4.251, 23.177], [0.672, 6.811, 16.499], [0.775, 1.004, 17.67], [7.064, 5.81, 19.803], [1.416, 8.128, 24.643], [4.916, 9.499, 23.171], [6.259, 3.55, 18.565], [7.342, 0.083, 19.792], [1.416, 5.687, 24.701], [9.51, 10.2, 16.457], [6.659, 2.838, 22.696], [1.491, 4.618, 18.713], [5.084, 8.235, 16.381], [0.318, 7.798, 11.648], [4.09, 5.309, 15.701], [6.686, 5.919, 17.005], [3.853, 8.306, 18.558], [8.03, 6.429, 18.257], [5.267, 4.728, 17.151], [9.533, 1.603, 17.363], [3.468, 7.143, 16.863], [5.749, 1.501, 20.076], [4.472, 6.732, 20.792], [5.613, 8.587, 14.714], [2.88, 10.383, 15.032], [9.562, 6.67, 19.963], [5.357, 2.811, 11.806], [2.691, 3.16, 16.339], [6.683, 8.707, 11.48], [9.382, 1.06, 13.44], [4.028, 0.644, 16.167], [8.689, 10.272, 14.692], [8.116, 1.587, 20.88], [0.192, 8.493, 16.99], [8.453, 1.788, 15.567], [1.356, 4.503, 21.141]]}, "structure_after_r2SCAN": {"cell_angstrom": [10.5, 10.5, 30.0], "elements": "O O Si O Si Si Si O O O O Si O O O O O O O Si O Si O Si O Si Si O O Si O Si O O O O O Si O O Si O Si Si O O Si O O O O Si Si O O O Si O Si O O O O O O O O Si O Si Si O Hf O O Hf O Hf O O Hf O Hf O O O O O Hf Hf O O Hf O O O O Hf O O Hf O O O O O O O Hf Hf O O O O Hf O Hf O Hf Hf O O Hf Hf Hf O O Hf O O Hf O Hf O O O O Hf O Hf O O O O O O O O O Nb Nb Nb Li O O Li Nb O O O O O O Nb O Nb O O", "tags": "011100011011011010010101011011011011110001000101111110110001100010011101221111111222212112211211212112111122122121222221122211212222211122112121111111111111111111111111", "positions_angstrom": [[1.367, 3.552, 9.325], [0.877, 5.161, 11.323], [6.892, 4.852, 9.867], [9.587, 10.085, 19.66], [2.68, 0.043, 7.53], [1.785, 3.06, 7.829], [7.221, 2.867, 6.214], [3.178, 1.33, 12.056], [9.054, 9.674, 11.31], [1.906, 1.447, 7.762], [5.772, 9.808, 18.044], [3.849, 2.804, 12.288], [5.672, 4.278, 8.917], [3.601, 9.097, 13.648], [5.138, 7.201, 12.922], [3.459, 10.0, 8.876], [3.639, 3.238, 13.814], [0.466, 3.497, 6.904], [2.461, 7.602, 8.856], [3.008, 3.843, 15.196], [6.526, 1.433, 5.813], [9.017, 6.822, 14.012], [8.234, 2.994, 7.566], [7.527, 9.888, 10.859], [9.153, 5.465, 6.836], [3.69, 7.876, 12.556], [6.904, 2.444, 11.699], [6.089, 9.77, 7.047], [7.093, 0.878, 11.295], [5.304, 8.26, 17.803], [8.081, 5.749, 9.155], [0.086, 9.237, 11.153], [0.886, 2.478, 11.775], [5.876, 3.805, 6.427], [1.686, 1.009, 14.088], [9.396, 8.413, 14.091], [6.279, 5.941, 10.929], [1.525, 3.742, 10.921], [10.291, 7.312, 8.149], [7.688, 7.738, 7.625], [4.943, 3.433, 7.738], [9.566, 3.674, 14.328], [8.811, 6.591, 7.957], [9.366, 3.856, 6.684], [3.839, 0.305, 6.383], [3.738, 8.404, 11.024], [5.399, 0.698, 6.779], [3.094, 3.835, 11.29], [7.759, 6.678, 12.991], [2.462, 6.835, 12.748], [5.517, 2.614, 16.281], [0.942, 6.432, 12.312], [8.745, 2.356, 14.103], [5.242, 8.067, 8.837], [7.466, 2.7, 13.181], [10.417, 6.13, 13.523], [3.756, 8.474, 9.408], [8.5, 3.417, 5.295], [6.584, 8.789, 8.214], [7.501, 3.549, 10.646], [6.934, 9.772, 14.381], [1.533, 9.385, 7.234], [3.312, 3.668, 7.527], [7.314, 9.8, 9.263], [6.562, 7.689, 18.791], [0.505, 9.265, 9.627], [5.182, 1.82, 7.969], [1.601, 1.166, 12.456], [8.803, 6.142, 15.43], [6.522, 7.091, 12.04], [1.046, 8.33, 8.413], [1.046, 10.249, 11.942], [8.387, 8.929, 23.145], [4.889, -0.136, 24.672], [9.894, 2.361, 19.022], [10.177, 8.14, 20.238], [1.316, 8.831, 21.132], [5.358, 1.277, 17.764], [9.448, 4.884, 17.847], [5.144, 8.689, 21.026], [10.029, 1.257, 20.697], [10.134, 4.797, 22.864], [1.382, 3.678, 23.149], [3.137, -0.459, 22.86], [3.135, 4.788, 22.854], [1.654, 9.135, 15.811], [10.137, -0.454, 22.852], [3.302, -0.496, 19.944], [10.359, 4.771, 15.804], [6.637, 6.264, 24.246], [1.385, -0.137, 24.673], [1.655, 4.664, 14.97], [3.166, 8.051, 20.355], [1.382, 2.305, 24.623], [1.068, 8.425, 18.65], [10.434, 2.829, 16.64], [4.882, 2.306, 24.627], [1.702, 2.278, 17.951], [3.134, 2.262, 22.667], [3.618, 1.922, 18.655], [6.7, 2.721, 20.49], [8.384, 5.117, 24.679], [4.167, 4.837, 18.42], [8.128, 8.528, 20.927], [9.081, 7.83, 18.093], [1.513, 1.473, 20.21], [10.135, 7.52, 22.666], [6.636, 7.518, 22.662], [6.253, 6.986, 20.738], [10.136, 6.267, 24.251], [4.886, 5.115, 24.668], [1.964, 6.399, 20.12], [10.137, 2.27, 22.665], [8.645, 3.526, 20.967], [3.137, 6.262, 24.242], [3.136, 7.514, 22.658], [10.137, 1.013, 24.247], [6.638, -0.455, 22.855], [6.637, 1.011, 24.25], [3.473, 1.226, 20.586], [7.723, 0.864, 18.093], [8.387, -0.137, 24.673], [1.386, 8.928, 23.144], [3.136, 1.011, 24.251], [10.315, 4.39, 19.839], [4.778, 3.372, 21.017], [8.385, 7.558, 24.619], [3.07, 4.824, 20.15], [4.885, 7.556, 24.616], [8.388, 2.305, 24.621], [4.885, 3.674, 23.148], [6.637, 4.793, 22.857], [8.386, 3.68, 23.151], [0.645, 6.721, 16.518], [0.658, 0.555, 17.52], [7.203, 5.437, 19.778], [1.388, 7.557, 24.617], [4.887, 8.928, 23.144], [6.232, 3.081, 18.577], [7.312, -0.444, 19.676], [1.388, 5.116, 24.674], [9.344, 9.863, 16.36], [6.631, 2.266, 22.67], [1.52, 4.122, 18.656], [5.205, 7.752, 16.313], [0.291, 7.712, 11.592], [4.132, 4.895, 15.776], [6.854, 5.461, 17.044], [3.917, 7.79, 18.482], [8.125, 6.145, 18.3], [5.398, 4.288, 17.15], [9.443, 1.294, 17.266], [3.578, 6.637, 16.794], [5.674, 0.971, 19.987], [4.494, 6.186, 20.765], [5.617, 8.41, 14.7], [2.821, 10.245, 14.993], [9.605, 6.224, 20.011], [5.342, 2.747, 11.782], [2.688, 2.678, 16.272], [6.729, 8.605, 11.473], [9.377, 0.986, 13.426], [4.041, 0.269, 16.192], [8.644, 10.088, 14.564], [7.976, 1.046, 20.849], [0.249, 8.386, 17.062], [8.363, 1.588, 15.537], [1.35, 3.945, 21.102]]}, "run_times": ["melt and quench of 2 cells with the learned potential PET-MAD, 64 runs (168 atoms): 2,368 to 6,025 s each on 4 vCPUs (AMD EPYC, Intel Xeon).", "r²SCAN relaxation, 128 runs (168 atoms): 86 to 1,017 s each on 16 vCPUs (AMD EPYC, Intel Xeon).", "HSE06 single point, 4 runs (168 atoms): 381 to 480 s each on 16 vCPUs (AMD EPYC)."]}